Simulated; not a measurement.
{"formula": "C14H15FN2O2S", "space_group": "P-1", "property": "refractive index and optical absorption", "method": {"name": "r²SCAN+rVV10 by independent particles, moved to HSE06's gap, without excitons, local fields, phonons or spin–orbit coupling", "program": "dft", "known_error": "In our tests on three crystals of molecules or rare-gas atoms the refractive index was 6 to 9% too high, partly because their relaxed cells are denser than the measured ones."}, "notes": ["Local fields, which are strong in a molecule or a molecular ion, would lower the index most along its bonds, and can halve the birefringence, though they hardly changed a carbonate's.", "The onsets rest on HSE06's gap, which is too narrow in such crystals, and leave out excitons, which lower a real edge and so take back much of that error, or reverse it. In our two tests, that gap lay 0.3 and 0.4 eV above the measured edge of absorption.", "Coordinates of k are in the reciprocal axes of the conventional cell.", "The remaining notes are on the crystal's structure and ground state.", "In a crystal of molecules, the gap in r²SCAN+rVV10 was typically 35 to 45% narrower than by G₀W₀ in our tests."], "structure": {"cell": {"a": 7.214, "b": 9.26, "c": 11.159, "alpha": 69.22, "beta": 87.68, "gamma": 69.77}, "sites": [["C", "2i", 0.0163, 0.371, 0.1618], ["C", "2i", 0.0227, 0.7378, 0.3606], ["C", "2i", 0.128, 0.469, 0.1776], ["C", "2i", 0.1401, 0.2109, 0.1478], ["C", "2i", 0.1401, 0.6638, 0.2686], ["C", "2i", 0.175, 0.8146, 0.9003], ["C", "2i", 0.1825, 0.5907, 0.8339], ["C", "2i", 0.1829, 0.0876, 0.394], ["C", "2i", 0.2397, 0.0747, 0.2763], ["C", "2i", 0.275, 0.9612, 0.5096], ["C", "2i", 0.3288, 0.4435, 0.8143], ["C", "2i", 0.3907, 0.9315, 0.2755], ["C", "2i", 0.4247, 0.8229, 0.5044], ["C", "2i", 0.4848, 0.8044, 0.3898], ["H", "2i", 0.0198, 0.6411, 0.4514], ["H", "2i", 0.0874, 0.0738, 0.042], ["H", "2i", 0.0663, 0.1981, 0.3962], ["H", "2i", 0.0899, 0.8164, 0.3811], ["H", "2i", 0.1293, 0.1869, 0.6815], ["H", "2i", 0.1432, 0.758, 0.1763], ["H", "2i", 0.2343, 0.9699, 0.602], ["H", "2i", 0.2579, 0.2296, 0.0859], ["H", "2i", 0.2771, 0.3401, 0.8431], ["H", "2i", 0.2925, 0.5859, 0.3078], ["H", "2i", 0.3518, 0.4757, 0.712], ["H", "2i", 0.4181, 0.6638, 0.8496], ["H", "2i", 0.3954, 0.3061, 0.6087], ["H", "2i", 0.4353, 0.9191, 0.1847], ["H", "2i", 0.4711, 0.4072, 0.8672], ["O", "2i", 0.0408, 0.5623, 0.2467], ["O", "2i", 0.2892, 0.4621, 0.1361], ["N", "2i", 0.016, 0.1583, 0.0836], ["N", "2i", 0.2681, 0.6962, 0.8503], ["S", "2i", 0.3029, 0.9143, 0.9417], ["F", "2i", 0.4817, 0.2994, 0.3842]], "relaxed_in": "r²SCAN+rVV10", "starting_structure": "a measured one from the Crystallography Open Database"}, "values": {"refractive_index_at_long_wavelengths": 1.78, "electronic_permittivity": 3.16, "refractive_index_at_589_nm": 1.83, "refractive_index_at_589_nm_by_polarisation": {"at 48° from c": 1.72, "at 49° from b": 1.85, "at 22° from a": 1.92}, "birefringence_at_long_wavelengths": 0.148, "birefringence_at_589_nm": 0.195, "abbe_number": 18, "onset_of_direct_absorption_at_1_per_μm_eV": 3.98, "onset_above_band_gap_eV": 0.05, "onset_of_direct_absorption_at_10_per_μm_eV": 3.98, "direct_absorption_at_589_nm_per_μm": 0, "efficiency_of_an_ideal_solar_cell_0.5_μm_thick_by_direct_absorption_percent": 0.0}, "ground_state": {"method": "r²SCAN+rVV10", "program": "dft", "energy_above_hull_meV_per_atom": 204, "magnetic_order": "none"}, "notes_on_the_results": {"notes": ["Every transition is moved up by 0.80 eV, which makes the least direct gap 3.98 eV, as in HSE06. The band gap in HSE06 is 3.93 eV, and without phonons nothing is absorbed between the two.", "The transition across r²SCAN+rVV10's least direct gap, at a point near k = (0.17, 0.27, 0.08), is weak: its Kane energy 2|p|²/m is 0.83 eV, as a mean over polarisations. The first transition at that point whose mean Kane energy is 1 eV or more lies 1.77 eV higher. But absorption is strong just above that gap, so the transition across the least direct gap doesn't describe the edge.", "Some polarisation reaches 1 per μm at 3.98 eV, and at 4.10 eV all of them do, a spread of 0.12 eV. The first polarisation lies at 31° from a and the last at 24° from c, 87° apart.", "Up to 11 eV, the mean ε₂, smoothed by 0.1 eV, has peaks of 3.4 at 4.1 eV, 5.5 at 6.2 eV and 1.3 at 7.1 eV.", "The remaining notes are on the crystal's structure and ground state.", "Its volume ends 7% smaller than in the measured structure from which it began. The calculation leaves out thermal and zero-point expansion."]}, "run_times": {"this_property": ["HSE06 single point with band energies (70 atoms, 12 k-points, bands at 8 k-points): 74 s on 32 vCPUs (Intel Xeon).", "r²SCAN+rVV10 single point with independent-particle optics (70 atoms, 36 k-points, 268 bands, k·p interpolation between the k-points): 88 s on 16 vCPUs (Intel Xeon).", "r²SCAN+rVV10 single point with independent-particle optics (70 atoms, 36 k-points, 1 k-point for the optics, 96 empty bands): 63 s on 16 vCPUs (Intel Xeon).", "Together these used 80 vCPU-minutes."]}}